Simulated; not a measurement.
{"formula": "Cs3Zn2CoF9", "space_group": "R-3m", "property": "magnetic ordering temperature, exchange couplings and magnons", "method": {"name": "r²SCAN+U (U = 2.3 eV on Co) fit to collinear orders' energies, with a classical Monte Carlo", "program": "The DFT code and UppASD 6.0.2", "known_error": "On oxides and fluorides with a U it was mostly too low, and came within a quarter of the measured ordering temperature for 7 of 9 in our first test but only 1 of 11 in a second, where it gave 0.1 to 2 times the measured one, and it was far too high for a ferromagnetic iodide."}, "notes": ["These values belong to the calculated collinear order, which may well not be the real one, and another order would have others.", "The couplings are from the energies of collinear orders, with the relaxed crystal held. 6 runs were made, in cells of up to 30 atoms. The k-meshes have 24 to 25 points.", "The remaining notes are on the crystal's structure and ground state.", "In our tests on five chlorides and bromides, the gap in r²SCAN with a U was up to 1.5 eV too narrow. We have tested no fluoride, whose gap may be several eV too narrow.", "r²SCAN+U can choose the wrong magnetic order, or give one to a crystal that really has none."], "caution": "Some of these results are doubtful; see the notes after them.", "values": {"curie_temperature_K": null}, "structure": {"cell": {"a": 6.18, "c": 22.492}, "sites": [["Cs", "3a", 0, 0, 0], ["Cs", "6c", 0, 0, 0.2131], ["Zn", "6c", 0, 0, 0.3775], ["Co", "3b", 0, 0, 0.5], ["F", "9e", 0.5, 0, 0], ["F", "18h", 0.1437, 0.8563, 0.56]], "relaxed_in": "r²SCAN+U (U = 2.3 eV on Co)", "starting_structure": "a calculated one, made by putting other elements into a structure from the Materials Project or the Crystallography Open Database and relaxing it with the learned potential PET-OMat"}, "ground_state": {"method": "r²SCAN+U", "program": "dft", "energy_above_hull_meV_per_atom": 8, "magnetic_order": "ferromagnetic", "kind_of_order_is_decided_in_this_method": false}, "notes_on_the_results": {"notes": ["The fit is too poor for any of the figures below to be given as a value. Such a misfit comes from couplings of more than two spins, from orbitals that are filled differently in different orders, or from longer couplings than could be fitted.", "They are fitted to E = −Σ J e·e over pairs of unit vectors, so a positive J favours parallel spins. There are 2 couplings, out to 8.3 Å, which take in those of longer bonds. Of the couplings, 1 is too small to tell from none, and taken as none. The fit misses the energies by 0.01 meV per spin, where those energies span 0.03 meV per spin. The spins are Co 3.0 μB, by the orders' net moments.", "No coupling reaches 0.01 meV, so its spins are as good as free, and there are no values.", "The remaining notes are on the crystal's structure and ground state.", "The magnetic order is undecided, since the lowest states are too close to rank with confidence.", "The gap depends on the order: in r²SCAN+U and on the same k-points, another state, with opposed spins and no net moment, has a gap that is 0.05 eV wider."]}, "run_times": {"this_property": ["r²SCAN+U single point, 4 runs (30 atoms, 24 k-points, spin-polarised): 13 to 28 s each on 16 vCPUs (Intel Xeon), summing to 68 s.", "r²SCAN+U single point, 2 runs (30 atoms, 25 k-points, spin-polarised): 23 to 24 s each on 4 vCPUs (Intel Xeon).", "Together these used 21 vCPU-minutes."]}}